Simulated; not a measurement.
{"formula": "Hf7ZrO16", "space_group": "P1", "property": "point defect", "of": {"defect": "Hf on Zr's site"}, "method": {"name": "r²SCAN supercell at one k-point, searched from several starting structures in PBEsol, relaxed in VASP, given its energies by single points in our DFT code, corrected for its size, and set against HSE06's band edges", "program": "VASP 6.6.1 for the supercells' structures, with our DFT code for their energies, our DFT code for the band edges and the permittivity, and pydefect 0.10.1 for the correction", "known_error": "This sort of defect wasn't checked systematically, but donors' levels deeper than 0.1 eV were 0.4 eV from measured ones on average, and anion vacancies' 0.6 eV; formation energies were 0.5 eV off for Schottky and Frenkel pairs, nearly all in halides, and a like calculation of neutral oxygen vacancies was 0.8 eV off. All those tests but the oxygen vacancies' had VASP's energies for the supercells, and not our DFT code's. The cells weren't relaxed again in our DFT code, which would usually change the energies only slightly."}, "notes": ["Charges from +2 to −2 were calculated, in a supercell of 96 atoms whose images lie 10.1 Å apart. There, at one mean-value k-point, away from Γ, VASP relaxed 15 defect structures with PBEsol, and then, with r²SCAN, the best at each charge that the defect held. A relaxation stops, often at its first step in the second functional, once it is predicted to gain under 4 meV more in the first or 8 meV in the second, and that gain is counted. One that runs out of steps may have up to 50 meV left. The size correction (after Kumagai and Oba) uses a static permittivity of 20 to 24 by axis.", "Where Hf has a partly filled d or f shell, its levels are less sure, since r²SCAN misplaces such a shell.", "O₂ is taken as no richer than at 1000 K and 1 bar, and all else is at 0 K.", "The remaining notes are on the crystal's structure and ground state.", "The gap in r²SCAN is typically 20 to 30% too narrow, by our tests."], "caution": "Some of these results are doubtful; see the notes after them.", "values": {"host_band_gap_eV": 5.91, "stable_charges": [0], "further_charges_may_be_stable": true, "transition_levels": [], "formation_energy_with_fermi_level_at_valence_band_top_eV": {"0": 0.01}, "formation_energy_with_fermi_level_in_mid_gap_eV": 0.01, "growth_for_these_energies": {"favours_the_defect": "most", "chemical_potentials_from_elements_at_0_K_eV": {"Hf": -0.57, "Zr": -0.4}, "in_equilibrium_with": ["the phases into which the crystal would decompose, in its place", "solid HfO₂ from the Materials Project"]}}, "structure": {"cell": {"a": 7.137, "b": 7.146, "c": 7.276, "alpha": 119.25, "beta": 119.16, "gamma": 90.33}, "sites": [["Hf", "1a", 0, 0, 0], ["Hf", "1a", 0.0167, 0.0165, 0.4999], ["Hf", "1a", 0.0326, 0.5323, 0.5653], ["Hf", "1a", 0.0493, 0.5493, 0.065], ["Hf", "1a", 0.4997, 0.4991, 0.0001], ["Hf", "1a", 0.5324, 0.0313, 0.5646], ["Hf", "1a", 0.5497, 0.0486, 0.0646], ["Zr", "1a", 0.5174, 0.5161, 0.5013], ["O", "1a", 0.0004, 0.8604, 0.6645], ["O", "1a", 0.1216, 0.3709, 0.7642], ["O", "1a", 0.1782, 0.928, 0.3012], ["O", "1a", 0.1861, 0.5481, 0.398], ["O", "1a", 0.3207, 0.1787, 0.1639], ["O", "1a", 0.3693, 0.7268, 0.8975], ["O", "1a", 0.389, 0.1384, 0.8005], ["O", "1a", 0.4096, 0.6602, 0.2634], ["O", "1a", 0.5011, 0.359, 0.6654], ["O", "1a", 0.6224, 0.8726, 0.7653], ["O", "1a", 0.6784, 0.4272, 0.2992], ["O", "1a", 0.6877, 0.0481, 0.3991], ["O", "1a", 0.8202, 0.6811, 0.1643], ["O", "1a", 0.8688, 0.2279, 0.8988], ["O", "1a", 0.8918, 0.6402, 0.802], ["O", "1a", 0.9104, 0.1598, 0.2646]], "relaxed_in": "r²SCAN", "starting_structure": "an ordered model of a disordered alloy, made by putting other elements into a structure from the Materials Project or the Crystallography Open Database and relaxing it with the learned potential PET-OMat"}, "ground_state": {"method": "r²SCAN", "program": "our DFT code", "energy_above_hull_meV_per_atom": 20, "magnetic_order": "none"}, "notes_on_the_results": {"notes": ["Aligned by the mean electrostatic potential, HSE06's valence-band top lies 0.72 eV below r²SCAN's, and its conduction-band bottom 0.45 eV above r²SCAN's, whose gap is 4.74 eV with the supercell's settings. These values leave out spin–orbit coupling, which narrows the ground state's gap by 0.04 eV. Unless it is said below, a deep level stays put while those edges move, so its depth changes by that edge's shift.", "The formation energies and levels are from single points in our DFT code with r²SCAN, at the same k-point, on the structures that VASP relaxed: the perfect cell's and the defect's at charges of +2 and 0, and also as the trapped hole distorts it. The elements' energies are our DFT code's too, as the chemical potentials are. The structures, the spins, the orbitals that decide which states count and the relaxation that follows a capture are VASP's. So are r²SCAN's own gap and band edges above, and the energy by which the perfect crystal traps a carrier, which therefore compares only roughly with the energies here.", "The charges' crossing (+2/0) lies 0.47 eV above the valence-band top.", "At a charge of 0, it has 7 O at 2.03 to 2.26 Å, where Zr had 7 O at 2.04 to 2.26 Å. At a charge of +2, it has 7 O at 1.99 to 2.29 Å, where Zr had 7 O at 2.04 to 2.26 Å, and lies 0.3 Å off the site, and one O atom has moved 0.9 Å off its site. At a charge of +1 the defect has the localised hole. 65% of its orbital is on one O, with 10% on another O nearby. The first O's 3 bonds to Hf, of 2.03 to 2.14 Å, lengthen by 0.11 Å.", "These energies put the crystal 20 meV per atom above its competing phases of other formulas, which is within the functional's error, so it is taken as level with them, which narrows the chemical potentials' range or fixes them.", "The following capture's numbers are only for information, and aren't settled, since the energy of one of its two charges isn't. At a charge of +1 the defect can capture an electron from the conduction-band bottom, which frees 5.34 eV. The atoms then move, by 2.9 amu^½ Å in mass-weighted distance, and give 1.07 eV to phonons, so the emission peaks at 4.27 eV. Of that relaxation, 0.30 eV is the correction for the cell's size, mostly for the ions' polarisation beyond it. The motion and its forces are only those within the cell. By the forces that set off that motion, the phonons' mean energy is 50 meV, and so the Huang–Rhys factor is 22. That makes the band 0.54 eV wide at half its height in the cold, and 0.63 eV at 300 K. The two states' parabolas cross 4.3 eV up, which is the classical barrier to capture without light. Any error in HSE06's gap passes into these energies.", "A hole traps itself beside it by 0.56 eV, and in the perfect crystal by 0.54 eV, both by VASP, so the defect hardly binds it, and the energy and levels at a charge of +1 aren't counted. Whether a charge more positive than 0 is stable isn't known, since that turns on an energy that this method can't give.", "These numbers aren't settled, and are only for information. With the Fermi level at the valence-band top, the formation energy came out at −0.92 eV at a charge of +2 and −0.55 eV at +1. A localised carrier's energy is from an orbital of the distorted cell without it, and moves with its band edge from r²SCAN to HSE06. Counted from the valence-band top, the runs put the level (+2/+1) at 0.37 eV and the level (+1/0) at 0.56 eV.", "An electron that might trap itself beside it wasn't sought. This Hf has no valence electron left to give once the defect's charge is 0, so at +2 the further holes are on the host's atoms, some of which may have formed a new bond. Only the nearest neighbours are listed, so longer bonds may be left out. HSE06 often makes so wide a gap too narrow, by a few tenths of an eV or, in the widest, by over 2 eV, so levels may lie further from one edge or both than is given, and one just inside the true gap may be missed. The edges' error also passes into the formation energies of charged states, and of those with a shallow or localised carrier."]}, "run_times": {"this_property": ["Our DFT code, r²SCAN single point (24 atoms, 48 k-points): 9 s on 16 vCPUs (AMD EPYC).", "Our DFT code, r²SCAN single point, 4 runs (96 atoms, 1 k-point): from 49 s to 2.2 min on 4 vCPUs (Intel Xeon), summing to 5.9 min.", "Our DFT code, HSE06 single point with band energies (24 atoms, 3×3×3 k-mesh, bands at 3 k-points): 2.9 min on 16 vCPUs (AMD EPYC).", "Our DFT code, r²SCAN single point with band energies (24 atoms, 4×4×4 k-mesh, bands at 4 k-points): 17 s on 16 vCPUs (AMD EPYC).", "Our DFT code, r²SCAN single point with band energies (24 atoms, 4×4×4 k-mesh, bands at 14 k-points): 2.4 min on 4 vCPUs (Intel Xeon).", "Our DFT code, r²SCAN DFPT Γ-point phonons, permittivity and Born charges with their ground state (24 atoms, 48 k-points, 48-point k-mesh for the density and further k-points of its own for the field's response): 2.4 min on 16 vCPUs (AMD EPYC).", "pydefect, finite-size charge corrections, 20 runs: 2 to 4 s each on 4 vCPUs, summing to 47 s.", "Its runs, timed or not, include those on the perfect crystal, and any on an element, but not those behind its hull of competing phases."]}}